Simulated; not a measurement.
{"formula": "Mg2GeO4", "space_group": "Pnma", "property": "point defect", "of": {"defect": "O vacancy", "site": ["O", "8d", 0.1647, 0.521, 0.2661]}, "method": {"name": "r²SCAN supercell at one k-point, searched from several starting structures in PBEsol, corrected for its size, and set against HSE06's band edges", "program": "VASP 6.6.1, with our DFT code for the band edges and the permittivity, and pydefect 0.10.1 for the correction", "known_error": "Seven anion vacancies' levels were 0.6 eV from measured ones on average; formation energies were 0.5 eV off for Schottky and Frenkel pairs, nearly all in halides, and a like calculation of neutral oxygen vacancies was 0.8 eV off."}, "notes": ["The remaining notes are on the crystal's structure and ground state.", "A real form can lie above another if it is made at high pressure or temperature. DFT can also misrank two forms, as r²SCAN puts rutile above anatase, and hcp Co above bcc.", "The gap in r²SCAN is typically 20 to 30% too narrow, by our tests."], "caution": "Some of these results are doubtful; see the notes after them.", "values": {"host_band_gap_eV": 5.47, "stable_charges": [2, 0], "further_charges_may_be_stable": true, "transition_levels": [{"charges": "+2/0", "above_valence_band_eV": 2.5, "below_conduction_band_eV": 2.97}], "formation_energy_with_fermi_level_at_valence_band_top_eV": {"+2": -3.51, "+1": -0.95, "0": 1.49}, "formation_energy_with_fermi_level_in_mid_gap_eV": 1.49, "growth_for_these_energies": {"favours_the_defect": "most", "chemical_potentials_from_elements_at_0_K_eV": {"O": -2.83}, "in_equilibrium_with": ["elemental Ge", "solid Mg₁₄Ge₅O₂₄ from the Materials Project"]}, "opposite_growth": {"chemical_potentials_from_elements_at_0_K_eV": {"O": -1.1}, "in_equilibrium_with": ["O₂ gas at 1000 K and 1 bar"], "adds_to_formation_energy_eV": 1.73}, "capture_of_a_carrier": {"charge_before": 2, "captures": "electron", "zero_phonon_line_eV": 2.91, "relaxation_energy_eV": 2.24, "mean_phonon_energy_meV": 14, "huang_rhys_factor": 154.8, "classical_barrier_to_nonradiative_capture_eV": 0.05, "emission_peak_if_radiative_eV": null, "emission_width_at_300_K_eV": null}}, "structure": {"cell": {"a": 10.292, "b": 6.023, "c": 4.913}, "sites": [["Mg", "4a", 0, 0, 0], ["Mg", "4c", 0.2243, 0.25, 0.4928], ["Ge", "4c", 0.4053, 0.25, 0.9356], ["O", "4c", 0.06, 0.25, 0.7292], ["O", "4c", 0.4082, 0.25, 0.2883], ["O", "8d", 0.1647, 0.521, 0.2661]], "relaxed_in": "r²SCAN", "starting_structure": "a calculated one from the Materials Project"}, "ground_state": {"method": "r²SCAN", "program": "our DFT code", "energy_above_hull_meV_per_atom": 18, "magnetic_order": "none"}, "notes_on_the_results": {"notes": ["Charges from +2 to 0 were calculated, in a supercell of 112 atoms whose images lie 11.5 Å apart. There, at one mean-value k-point, away from Γ, VASP relaxed eight defect structures with PBEsol, and then, with r²SCAN, the best at each charge that the defect held. A relaxation stops, often at its first step in the second functional, once it is predicted to gain under 4 meV more in the first or 8 meV in the second, and that gain is counted. One that runs out of steps may have up to 50 meV left. The size correction (after Kumagai and Oba) uses a static permittivity of 7.4 to 7.7 by axis. Of three sites it is on the one that is lowest at a charge of +2, by 0.40 and 2.11 eV in PBEsol. Its other charges were started only there, and on another site its levels may differ.", "Aligned by the mean electrostatic potential, HSE06's valence-band top lies 0.85 eV below r²SCAN's, and its conduction-band bottom 0.27 eV above r²SCAN's, whose gap is 4.35 eV with the supercell's settings. Unless it is said below, a deep level stays put while those edges move, so its depth changes by that edge's shift.", "The level (+2/0) takes more than one electron at once, but there the charge +1 lies 0.06 eV higher, so near that a negative U isn't shown.", "At a charge of +2, its nearest Ge (at first 1.76 Å away) moves about 0.8 Å outwards, and its 2 nearest Mg (at first 2.07 to 2.14 Å away) move about 0.3 Å outwards. At a charge of 0, its nearest Ge (at first 1.76 Å away) moves about 0.35 Å inwards, and its 2 nearest Mg (at first 2.07 to 2.14 Å away) move about 0.2 Å outwards.", "At a charge of +2 the defect can capture an electron from the conduction-band bottom, which frees 2.91 eV. The atoms then move, by 8.7 amu^½ Å in mass-weighted distance, and give 2.24 eV to phonons, so the emission peaks at 0.67 eV. Of that relaxation, 0.29 eV is the correction for the cell's size, mostly for the ions' polarisation beyond it. The motion and its forces are only those within the cell. By the forces that set off that motion, the phonons' mean energy is 14 meV, and so the Huang–Rhys factor is 155. That makes the band 0.42 eV wide at half its height in the cold, and 0.81 eV at 300 K. The two states' parabolas cross 0.05 eV up, which is the classical barrier to capture without light. Any error in HSE06's gap passes into these energies. This capture is at the level (+2/+1), 2.56 eV above the valence-band top and 2.91 eV below the conduction-band bottom. That isn't among the levels above, since the state at a charge of +1 misses being stable by 0.06 eV where it comes nearest. In that state, with one unpaired electron and 74% of the atoms' spin on one Ge and two O, its nearest Ge (at first 1.76 Å away) moves about 0.1 Å inwards, and its 2 nearest Mg (at first 2.07 to 2.14 Å away) move about 0.3 Å outwards. Stiff modes rule the phonons' mean energy, so the Huang–Rhys factor is a lower bound. By these energies so much of what the capture frees goes to phonons that it would hardly give light, so its peak and width are only for information. In our tests in GaN, this method's emission peaks were 0.15 to 0.9 eV too low.", "No run was made at a negative charge, since the search stops where PBEsol shows no level of the defect's own for more electrons, so such a state isn't ruled out.", "O₂ is taken as no richer than at 1000 K and 1 bar, and all else is at 0 K. With the Fermi level less than 1.76 eV above the valence-band top its energy is below zero, so it would form until it had pushed the Fermi level back.", "HSE06 often makes so wide a gap too narrow, by a few tenths of an eV or, in the widest, by over 2 eV, so levels may lie further from one edge or both than is given, and one just inside the true gap may be missed. The edges' error also passes into the formation energies of charged states, and of those with a shallow or localised carrier.", "The remaining notes are on the crystal's structure and ground state.", "The crystal lies 18 meV per atom above another structure of this formula, a measured one (COD 9010486) in space group Fd-3m."]}, "run_times": {"this_property": ["Our DFT code, r²SCAN single point (28 atoms, 36 k-points): 12 s on 4 vCPUs (AMD EPYC).", "Our DFT code, HSE06 single point (28 atoms, 16 k-points): 42 s on 16 vCPUs (AMD EPYC).", "Our DFT code, r²SCAN single point with band energies (28 atoms, 64 k-points, bands at 4 k-points): 22 s on 4 vCPUs (AMD EPYC).", "Our DFT code, r²SCAN DFPT Γ-point phonons, permittivity and Born charges with their ground state (28 atoms, 36 k-points, further k-points of its own for the field's response): 74 s on 16 vCPUs (AMD EPYC).", "pydefect, finite-size charge corrections, 10 runs: 1 to 2 s each on 4 vCPUs (AMD EPYC), summing to 14 s.", "Its runs, timed or not, include those on the perfect crystal, and any on an element, but not those behind its hull of competing phases."]}}